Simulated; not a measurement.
{"formula": "CsK2MgBr5", "space_group": "Immm", "property": "relaxed structure and formation energy", "method": {"name": "r²SCAN+rVV10", "program": "dft"}, "notes": ["A learned potential took the relaxation's first steps, and DFT finished it. No distortion of lower symmetry was looked for, except any that an order of spins or orbitals brings, so the crystal may be unstable against one.", "The hull is built from a list of measured and predicted phases of these elements, in the same method. Most of those were relaxed by a learned potential and then loosely by DFT, which in a few left the potential's cell as it was.", "A label such as Br1 counts that element's sites, in the structure's order.", "The formation energy is relative to bcc Cs, bcc K, hcp Mg and solid Br₂.", "Our list of phases has no other structure of this formula, so none was compared.", "The gap of a halide in r²SCAN+rVV10 is typically 25 to 35% too narrow, by our tests."], "values": {"formation_energy_eV_per_atom": -1.912, "energy_above_hull_meV_per_atom": 28, "cohesive_energy_eV_per_atom": 3.23, "band_gap_eV": 4.53, "gap_is_direct": false, "least_direct_gap_eV": 4.56, "density_g_per_cm3": 3.43, "volume_Å3_per_atom": 34.18, "magnetic_order": "none", "dimensions_of_bonding": 3, "is_polar": false, "nearest_neighbours_Å": {"Mg–Br": 2.59, "K–Br": 3.18, "Cs–Br": 3.82}, "neighbours": {"Cs": "10 Br (8 at 3.82 and 2 at 3.88 Å)", "K": "7 Br (1 at 3.18, 2 at 3.22 and 4 at 3.43 Å)", "Mg": "6 Br (2 at 2.59 and 4 at 2.70 Å) [MgBr₆ octahedron]", "Br1": "2 Mg at 2.59 Å (180° apart), 2 K at 3.18 Å and 2 Cs at 3.88 Å", "Br2": "1 Mg at 2.70 Å, 3 K (1 at 3.22 and 2 at 3.43 Å) and 2 Cs at 3.82 Å"}, "lowest_mixture_of_other_formulas": [{"formula": "CsMgBr3", "space_group": "P6_3/mmc", "share_of_atoms": 0.556, "formation_energy_eV_per_atom": -1.908, "structure_is_from": "the Materials Project"}, {"formula": "KBr", "space_group": "Fm-3m", "share_of_atoms": 0.444, "formation_energy_eV_per_atom": -1.979, "structure_is_from": "the Materials Project"}], "energy_above_that_mixture_meV_per_atom": 28}, "structure": {"cell": {"a": 5.181, "b": 7.764, "c": 15.295}, "sites": [["Cs", "2a", 0, 0, 0], ["K", "4j", 0.5, 0, 0.2918], ["Mg", "2c", 0.5, 0.5, 0], ["Br", "2d", 0.5, 0, 0.5], ["Br", "8l", 0, 0.2406, 0.3727]], "relaxed_in": "r²SCAN+rVV10", "before_relaxation": {"source": "a calculated one from the Alexandria database", "space_group": "Immm", "cell": {"a": 5.321, "b": 7.929, "c": 15.592}, "sites": [["Cs", "2a", 0, 0, 0], ["K", "4j", 0.5, 0, 0.292], ["Mg", "2c", 0.5, 0.5, 0], ["Br", "2d", 0.5, 0, 0.5], ["Br", "8l", 0, 0.2378, 0.3736]]}}, "notes_on_the_results": {"notes": ["Through its 6 Br, Mg shares corners with 2 Mg (Mg–Br–Mg 180°). That count leaves out Cs and K.", "No moments survive from a start with parallel spins.", "The band gap is indirect, from a point near k = (0.16, 0, 1) to Γ. The least direct gap lies at Γ. Here k is in the reciprocal axes of the conventional cell."], "on_the_method": {"known_error": "On compounds with a large volume per atom in our tests, it missed measured formation enthalpies by 0.06 eV per atom and volumes by 1.7% on average. Its competing phases and elements may have used any of our builds. Put on one zero, their energies agreed within 0.13 meV per atom in nine of ten, but about one magnetic run in fifty ended in another state."}}, "run_times": {"relaxation_and_ground_state": ["The learned potential PET-MAD, first guess at the structure, which DFT may not use (9 atoms): 8 s on 4 vCPUs (AMD EPYC).", "r²SCAN+rVV10 single point, 2 runs (9 atoms): 11 s (24 k-points, spin-polarised) and 13 s (135 k-points) on 4 vCPUs (Intel Xeon).", "r²SCAN+rVV10 relaxation (9 atoms, 24 k-points, 5 steps): 8 s on 4 vCPUs (Intel Xeon).", "r²SCAN+rVV10 single point with band energies (9 atoms, 45 k-points, bands at 48 k-points): 4 s on 16 vCPUs (Intel Xeon).", "r²SCAN+rVV10 single point with band energies (9 atoms, 45 k-points, bands at 26 k-points): 9 s on 4 vCPUs (Intel Xeon).", "Together these used 4.3 vCPU-minutes."]}}